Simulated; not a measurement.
{"formula": "TiVO3", "space_group": "R3c", "property": "relaxed structure and formation energy", "method": {"name": "r²SCAN+U (U = 1.4 eV on Ti and 1 eV on V)", "program": "dft", "known_error": "On oxides and halides with a U in our tests, it missed measured formation enthalpies by 0.03 eV per atom and volumes by 1% on average. Its competing phases and elements may have used any of our builds. Put on one zero, their energies agreed within 0.13 meV per atom in nine of ten, but about one magnetic run in fifty ended in another state."}, "notes": ["A learned potential took the relaxation's first steps, and DFT finished it. No distortion of lower symmetry was looked for, except any that an order of spins or orbitals brings, so the crystal may be unstable against one.", "The hull is built from a list of measured and predicted phases of these elements, in the same method. Most of those were relaxed by a learned potential and then loosely by DFT, which in a few left the potential's cell as it was.", "The energies of the metals with a U, and of O₂, F₂ and Cl₂, each have a shift that is fitted to measured formation enthalpies.", "The formation energy is relative to Ti's fitted energy, V's fitted energy and O₂'s fitted energy.", "The relaxed crystal is itself among the listed phases, one from the Materials Project.", "In our tests on oxides, the gap in r²SCAN with a U missed measured ones by 0.5 eV on average, and was about as often too wide as too narrow.", "r²SCAN+U can choose the wrong magnetic order, or give one to a crystal that really has none."], "structure": {"cell": {"a": 5.079, "c": 13.973}, "sites": [["Ti", "6a", 0, 0, 0], ["V", "6a", 0, 0, 0.2003], ["O", "18b", 0.0122, 0.3689, 0.2685]], "relaxed_in": "r²SCAN+U (U = 1.4 eV on Ti and 1 eV on V)", "before_relaxation": {"source": "a calculated one from the Materials Project", "space_group": "R3c", "cell": {"a": 5.044, "c": 14.145}, "sites": [["Ti", "6a", 0, 0, 0], ["V", "6a", 0, 0, 0.1978], ["O", "18b", 0.0129, 0.3628, 0.2678]]}}, "values": {"formation_energy_eV_per_atom": -2.888, "energy_above_hull_meV_per_atom": 16, "band_gap_eV": 0.78, "gap_is_direct": false, "least_direct_gap_eV": 1.12, "density_g_per_cm3": 4.69, "volume_Å3_per_atom": 10.4, "magnetic_order": "antiferromagnetic", "kind_of_order_is_decided_in_this_method": true, "net_moment_μB_per_formula_unit": 0.0, "dimensions_of_bonding": 3, "is_polar": true, "nearest_neighbours_Å": {"Ti–O": 1.9, "V–O": 2.07}, "neighbours": {"Ti": "6 O (3 at 1.90 and 3 at 2.12 Å) [TiO₆ octahedron, uneven bonds, angles 80 to 99°]", "V": "6 O (3 at 2.07 and 3 at 2.09 Å) [VO₆ octahedron, angles 81 to 101°]", "O": "2 Ti at 1.90 and 2.12 Å and 2 V at 2.07 and 2.09 Å"}, "shortest_distances_of_other_pairs_Å": {"Ti–V": 2.8, "Ti–Ti": 3.74, "V–V": 3.74}, "lowest_mixture_of_other_formulas": [{"formula": "Ti2VO5", "space_group": "C2/c", "share_of_atoms": 0.533, "formation_energy_eV_per_atom": -3.042, "structure_is_by_analogy": true}, {"formula": "TiV2O4", "space_group": "Fd-3m", "share_of_atoms": 0.467, "formation_energy_eV_per_atom": -2.685, "structure_is_from": "OQMD"}], "energy_above_that_mixture_meV_per_atom": -13}, "notes_on_the_results": {"notes": ["Through its 6 O, Ti shares a face with 1 V, edges with 3 V, and corners with 6 Ti (Ti–O–Ti 137°) and 3 V. Through its 6 O, V shares a face with 1 Ti, edges with 3 Ti, and corners with 3 Ti and 6 V (V–O–V 128°).", "The crystal lies 16 meV per atom above another structure of this formula, one from the Materials Project in space group R-3. That structure has a formation energy of −2.905 eV per atom and 10.5 Å³ per atom, and is listed with 10 atoms in its primitive cell. On its own mesh of k-points, that structure's gap is 1.1 eV in r²SCAN+U (a full calculation may find another magnetic order, and a gap that differs by about 1 eV).", "Occupations of the d shells' natural orbitals, out of 1 for each spin, with U = 1.4 eV on Ti and 1 eV on V: Ti, majority 0.28 × 2, 0.23, 0.16 × 2 and minority 0.27 × 2, 0.19 × 3; V, majority 0.93 × 2, 0.80, 0.18 × 2 and minority 0.16 × 2, 0.06, 0.05 × 2.", "The band gap is indirect, from the zone-boundary point k = (0, 0, 1.5) to a point near k = (0.11, 0.04, 0.27). The least direct gap lies at a point near k = (0.11, 0.07, 0.81). Here k is in the reciprocal axes of the conventional cell."]}, "run_times": {"relaxation_and_ground_state": ["r²SCAN+U single point, 6 runs (10 atoms): from 8 s (200 k-points, light settings) to 27 s (8×8×8 k-mesh, spin-polarised) on 4 vCPUs (AMD EPYC), summing to 98 s.", "r²SCAN+U single point, 5 runs (spin-polarised): from 8 s to 21 s (both of those: 20 atoms, 100 k-points, light settings) on 16 vCPUs (AMD EPYC), summing to 63 s.", "r²SCAN+U relaxation, 2 runs (10 atoms, 200 k-points, spin-polarised, 6 steps): 7 to 13 s each on 16 vCPUs (AMD EPYC).", "r²SCAN+U single point with band energies, 3 runs (10 atoms, 432 k-points, spin-polarised): from 11 s (bands at 37 k-points) to 22 s (bands at 248 k-points) on 16 vCPUs (AMD EPYC), summing to 46 s.", "Together these used 41 vCPU-minutes."]}}